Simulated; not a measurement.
{"formula": "CrB", "space_group": "Pnma", "property": "magnetocrystalline anisotropy and orbital moments", "method": {"name": "r²SCAN with spin–orbit coupling, in the projected form, by second variation, summed by tetrahedra, without the spins' canting", "program": "dft", "known_error": "On 20 ferromagnetic metals in our tests, given their measured structures and orders, it had the measured easy direction for 16 and the anisotropy constant within a factor of two for 10, but another order can reverse its sign. r²SCAN has no unique form for spins that can tilt. On 60 random magnets with small cells, in the DFT code but with smearing, older PAW data and coarser k-meshes, the spin–orbit part in its multicollinear form, which we trust less, differed from the projected form's by a median of 21%, and had the other sign for 6."}, "notes": ["In the calculated order, spins are opposed in half of the Cr–Cr pairs at 2.63 Å and in half at 2.69 Å. The real crystal's pattern can be another.", "The anisotropy is for 0 K, and includes the dipolar energy. We haven't tested the orbital moments against measurements.", "The remaining notes are on the crystal's structure and ground state.", "r²SCAN puts the magnetic metals Cr, Fe and Co too low in energy beside many of their compounds, so one that has been made can seem unstable, most of all where that element is among its competing phases.", "r²SCAN can give a metal moments that are too large, or that the real one lacks, and can choose the wrong order."], "caution": "The crystal's structure or ground state is in some doubt; see the notes after the results.", "structure": {"cell": {"a": 5.481, "b": 2.928, "c": 4.202}, "sites": [["Cr", "4c", 0.1753, 0.25, 0.1228], ["B", "4c", 0.035, 0.25, 0.6104]], "relaxed_in": "r²SCAN", "starting_structure": "a calculated one from the Alexandria database"}, "values": {"anisotropy_constant_MJ_per_m3": 0.27, "anisotropy_energy_meV_per_magnetic_atom": 0.028, "easy_axis": "[−0.61 1 0]", "hard_axis": "[0.47 1 0]", "direction_is_clear_of_the_k_point_error": true, "orbital_moments_μB": {"spins along [−0.61 1 0]": {"Cr": -0.01}, "spins along c": {"Cr": -0.006}}}, "ground_state": {"method": "r²SCAN", "program": "dft", "energy_above_hull_meV_per_atom": 32, "magnetic_order": "antiferromagnetic"}, "notes_on_the_results": {"notes": ["Spin–orbit coupling is added to the collinear state by second variation. In r²SCAN the spin moments within atomic spheres are Cr ±1.10 μB.", "The easiest direction is [−0.61 1 0]. Spins along c cost 0.0283 meV per magnetic atom more, and along [0.47 1 0], the hardest, 0.0742. The barrier between the first two is K = 0.268 MJ/m³, to within about 0.018 from the k-points and how they are summed. The order has less symmetry than the crystal, and these directions are for one of its domains.", "In meV per magnetic atom, the energy along c less that along [−0.61 1 0] is made of +0.0220 from spin–orbit coupling in second variation with smearing, +0.0038 from removing the smearing and +0.0024 from the dipolar fields between the atoms (without a sample's shape). Half the change in each element's spin–orbit energy is Cr +0.0217, B +0.0001. That splits what two elements cause together equally between them, and would add up to the first part if second order were exact.", "Orbital moments are means over a site's atoms, projected on orthogonalised (Löwdin) atomic orbitals, in second variation, and positive where parallel to the atom's spin.", "The dipolar part is summed over the spin density of the run without spin–orbit coupling. It leaves out each atom's field on itself, taking an atom to be all the points that lie nearest to it. With touching spheres as the atoms, it would be +0.0026 meV per magnetic atom, in place of +0.0024.", "In its projected form, r²SCAN sees the spin density only along the direction that is being tested, so a tilt of the spins away from that direction has no exchange field. Symmetry lets the spins cant when they lie along some of these directions. The projected form leaves out the energy of that canting, which can exceed the whole anisotropy, and reverse its sign.", "The finest k-mesh has 2,400 points. The directions' energies are summed on it by tetrahedra, which have no smearing but converge more slowly with the k-mesh. The density, the spin and orbital moments and the elements' shares have a Gaussian smearing of 0.1 eV. The PAW data and the cutoff, of 528 eV, are the defaults of the DFT code.", "The remaining notes are on the crystal's structure and ground state.", "The crystal lies 32 meV per atom above another structure of this formula, one from the Materials Project in space group I4_1/amd.", "In its magnetic order, a distortion strains the crystal by up to 0.3%, which is averaged out in the structure that is given."]}, "run_times": {"this_property": ["r²SCAN single point (16 atoms, 300 k-points, spin-polarised): 15 s on 8 vCPUs (Intel Xeon).", "NumPy and SciPy, dipolar sum over the spin density: 3 s on 8 vCPUs (Intel Xeon).", "r²SCAN single point with force-theorem magnetic anisotropy, continued from the converged state (16 atoms, 300 k-points, 2,400-point k-mesh for the non-self-consistent bands, spin-polarised): 3.5 min on 8 vCPUs (Intel Xeon).", "Together these used 30 vCPU-minutes."]}}